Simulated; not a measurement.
{"formula": "WMoSe4", "space_group": "P-6m2", "property": "quasiparticle band gap", "method": {"name": "G₀W₀ from r²SCAN, without phonons or spin–orbit coupling, but for the values that name the coupling", "program": "dft", "known_error": "In our tests on nine chalcogenides, nitrides and silicides of early transition metals, G₀W₀ from r²SCAN missed the measured gap by 0.15 eV on average, and was usually too wide."}, "notes": ["For the gap with spin–orbit coupling, each band edge is moved as the coupling moves it in r²SCAN.", "The DFT code gives the quasiparticle levels, and our own scripts extrapolate them in plane waves and k-points and interpolate them onto a denser mesh of k-points.", "Coordinates of k are in the reciprocal axes of the conventional cell."], "values": {"band_gap_eV": 1.34, "gap_type": "indirect", "valence_top_at": "Γ", "conduction_bottom_at": "near k = (0.18, 0.18, 0)", "least_direct_gap_eV": 1.74, "least_direct_gap_at": "K", "numerical_error_eV": 0.07, "quasiparticle_weight_at_valence_top": 0.75, "quasiparticle_weight_at_conduction_bottom": 0.76, "gap_between_the_same_states_in_r²SCAN_eV": 1.05, "gap_between_the_same_states_with_bare_exchange_eV": 5.4, "band_gap_with_spin_orbit_eV": 1.27, "least_direct_gap_with_spin_orbit_eV": 1.49}, "measured": ["Measured on Mo0.5W0.5Se2 (monolayer, P63/mmc): optical gap 1.57 eV (monolayer, 300 K, photoluminescence).", "Measured on MoWSe4 (alloy, P63/mmc): smallest direct gap 1.56 eV (optical absorption at room temperature).", "Measured on MoWSe4 (alloy, P63/mmc): smallest direct gap 1.6 eV (80 K, reflectance)."], "structure": {"cell": {"a": 3.302, "c": 13.122}, "sites": [["W", "1a", 0, 0, 0], ["Mo", "1d", "1/3", "2/3", 0.5], ["Se", "2g", 0, 0, 0.3736], ["Se", "2h", "1/3", "2/3", 0.1269]], "relaxed_in": "r²SCAN+rVV10", "starting_structure": "a calculated one from the Alexandria database"}, "ground_state": {"method": "r²SCAN+rVV10", "program": "dft", "energy_above_hull_meV_per_atom": 1, "band_gap_eV": 1.02, "band_gap_with_spin_orbit_eV": 0.96, "magnetic_order": "none"}, "notes_on_the_results": {"notes": ["G₀W₀ starts from r²SCAN without rVV10, whose gap on this structure is 1.05 eV.", "On 243 k-points, with the screening and the empty bands cut off at 100 eV, G₀W₀'s gap is an unconverged 1.28 eV. Extrapolating the mesh, from 98 and 243 points, changes that by −0.01 eV. Extrapolating the basis, by runs with harder PAW files and cutoffs of up to 260 eV on a coarser mesh, and by a remainder that is fitted to higher cutoffs in small cells, changes it by +0.07 eV. An edge lies between the mesh's points, where the correction is interpolated. The numerical error is about ±0.07 eV, mostly from the basis."]}, "run_times": {"this_property": ["G₀W₀@r²SCAN quasiparticle energies with their ground state, 5 runs (6 atoms): from 11 s (9 k-points, 327 bands, 100 eV screening cutoff) to 56 s (9 k-points, 1,233 bands, 260 eV screening cutoff) on 4 vCPUs (AMD EPYC), summing to 2.6 min.", "G₀W₀@r²SCAN quasiparticle energies with their ground state (6 atoms, 243 k-points, 327 bands, 100 eV screening cutoff): 37 s on 16 vCPUs (AMD EPYC).", "r²SCAN+rVV10 single point with band energies, 2 runs (6 atoms, 98 k-points): 7 s (bands at 2 k-points) and 8 s (bands at 37 k-points) on 4 vCPUs (AMD EPYC).", "r²SCAN single point, 2 runs (6 atoms): 7 s (98 k-points) and 10 s (363 k-points) on 4 vCPUs (AMD EPYC).", "r²SCAN single point with band energies, 3 runs (6 atoms, 98 k-points): from 6 s (bands at 3 k-points) to 16 s (bands at 18 k-points) on 4 vCPUs, summing to 29 s.", "r²SCAN+SOC single point with band energies (6 atoms, 98 k-points, with a search for the band edges over many further k-points): 9 s on 16 vCPUs (AMD EPYC).", "Together these used 27 vCPU-minutes."]}}